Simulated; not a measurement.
{"formula": "LaPdZn4", "space_group": "Pmma", "property": "plasma frequency and Fermi velocity", "method": {"name": "r²SCAN", "program": "The DFT code and BoltzTraP2 26.3.1", "known_error": "In our tests on 28 metals, its plasma frequencies missed the measured ones by 13% in the median and were mostly too high, most of all in the magnets Fe and FeSn, at 1.7 and 2.6 times the measured."}, "notes": ["BoltzTraP2 interpolated the bands from 2790 irreducible k-points. The sums over the Fermi surface are at 300 K, without spin–orbit coupling. The plasma frequency is Drude's, unscreened. All electrons are taken to have one mean free path λ, which isn't calculated. Correlations that make electrons heavier are left out."], "values": {"plasma_frequency_eV": 4.17, "rms_fermi_velocity_1e5_m_per_s": 4.87, "resistivity_times_mean_free_path_1e-16_ohm_m2": 15.1, "lowest_plasma_frequency_eV": 3.53, "highest_plasma_frequency_eV": 4.72, "resistivity_times_mean_free_path_along_best_axis_1e-16_ohm_m2": 12.7, "resistivity_times_mean_free_path_along_worst_axis_1e-16_ohm_m2": 18.3}, "structure": {"cell": {"a": 7.873, "b": 4.097, "c": 6.979}, "sites": [["La", "2e", 0.25, 0, 0.3896], ["Pd", "2e", 0.25, 0, 0.792], ["Zn", "2a", 0, 0, 0], ["Zn", "2f", 0.25, 0.5, 0.0465], ["Zn", "4j", 0.0459, 0.5, 0.7266]], "relaxed_in": "r²SCAN", "starting_structure": "a calculated one from the Alexandria database"}, "ground_state": {"method": "r²SCAN", "program": "dft", "energy_above_hull_meV_per_atom": 84, "magnetic_order": "none"}, "notes_on_the_results": {"notes": ["The plasma frequency is 4.72 eV along b, 4.17 along a and 3.53 along c, with a root mean square of 4.17. On their own k-mesh, these sums have 0.53 states per eV and atom at the Fermi level.", "The resistivity times λ is 12.7 × 10⁻¹⁶ Ω m² along b, 15.3 along a and 18.3 along c, with a harmonic mean of 15.1."]}, "run_times": {"this_property": ["r²SCAN single point with band energies, 10 runs (12 atoms, 224 k-points): from 14 s (bands at 415 k-points) to 1.8 min (bands at 1,395 k-points) on 16 vCPUs, summing to 6.8 min.", "BoltzTraP2, band interpolation and Boltzmann transport, 5 runs (12 atoms, 7 bands): from 3 s (69 irreducible k-points) to 51 s (2,790 irreducible k-points) on 4 vCPUs (AMD EPYC), summing to 74 s.", "Together these used 1.9 vCPU-hours."]}}